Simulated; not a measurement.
{"formula": "Cs2NaAsO4", "space_group": "P2_1/m", "property": "Bader charges", "method": {"name": "r²SCAN, with Bader's analysis of the density", "program": "our DFT code", "known_error": "In our tests on over 100 crystals, our DFT code's and VASP's mean charges of an element differed by 0.01 e in the median, and by about 0.3 e at most, in perchlorates, where our DFT code's match a calculation with all the electrons."}, "notes": ["A Bader charge is not an oxidation state: in a salt it's usually smaller, and in an alloy it also counts how the atoms share the space.", "Our own script averages the atoms' charges, and gives any maximum of the density on a bond between two like atoms of a non-metal or metalloid to those atoms.", "The remaining notes are on the crystal's structure and ground state.", "The gap in r²SCAN is typically 20 to 30% too narrow, by our tests."], "structure": {"cell": {"a": 6.052, "b": 6.158, "c": 8.29, "beta": 92.25}, "sites": [["Cs", "2e", 0.1639, 0.25, 0.1878], ["Cs", "2e", 0.7017, 0.25, 0.4934], ["Na", "2e", 0.6389, 0.25, 0.9775], ["As", "2e", 0.2132, 0.25, 0.7613], ["O", "2e", 0.2023, 0.25, 0.5567], ["O", "2e", 0.9526, 0.25, 0.8306], ["O", "4f", 0.3543, 0.0283, 0.8325]], "relaxed_in": "r²SCAN", "starting_structure": "a measured one from the Crystallography Open Database"}, "values": {"mean_charges_e": {"Cs": 0.86, "Na": 0.89, "As": 2.74, "O": -1.33}, "mean_basin_volumes_Å3": {"Cs": 33.5, "Na": 8.5, "As": 7.8, "O": 17.7}}, "ground_state": {"method": "r²SCAN", "program": "our DFT code", "energy_above_hull_meV_per_atom": 0, "magnetic_order": "none"}, "run_times": {"this_property": ["Our DFT code, r²SCAN single point with Bader charges (16 atoms, 120 k-points): 10 s on 16 vCPUs (AMD EPYC)."]}}